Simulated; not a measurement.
{"what": "the Al 2p, Hf 4f and O 1s XPS lines at a defect", "defect": "a vacancy of O", "place": "1.7 Å into the amorphous HfO₂ from interface 2, amorphous HfO₂ over amorphous Al₂O₃", "stack": "amorphous HfO₂ on amorphous Al₂O₃", "series": ["XPS lines: the O vacancy in a stack of amorphous HfO₂ on amorphous Al₂O₃, by its depth at interface 2, amorphous HfO₂ over amorphous Al₂O₃"], "model": "The clean cell has 250 atoms and is 11.0 × 11.0 Å in the plane. It repeats 12 Å of amorphous HfO₂ and 11 Å of amorphous Al₂O₃, with no vacuum. The periodic stack has 12 Å of amorphous HfO₂ and 11 Å of amorphous Al₂O₃, with two abrupt interfaces and no hydrogen. Both glasses were melted and quenched together, with walls to keep their cations from mixing, on the learned potential NEP89, and then annealed on the learned potential PET-MAD, while a restraint kept the layers from polarising along the normal. This one was chosen from 8 that r²SCAN relaxed, by their energies, gaps, built-in fields and odd coordinations. r²SCAN aged it by keeping whichever of 210 local disturbances lowered it, and relaxed its atoms and its period at a fixed area. It is one model of many possible local structures.", "method": "XPS binding energies by ΔSCF in VASP 6.6.1, with plane waves to 420 eV and PAW potentials, in the screened hybrid HSE06, the meta-GGA r²SCAN and the GGA PBEsol, each self-consistent. A binding energy is the total energy with one core electron taken from one atom, less the ground state's, with the atoms held. The valence electrons relax about the hole. The hole is spherical and has no spin, and the other core electrons are frozen, so there are no multiplets, spin–orbit splittings, satellites or widths. The structures were relaxed beforehand in our DFT code's HSE06. The runs have the one k-point (¼, ¼, ¼). The electron leaves the cell, and the hole's periodic images are removed by this study's own solution of Komsa and Pasquarello's model, with the layers' calculated optical permittivities. That leaves a lone hole at its nearest interface, with the thick layer on each side going on for ever, and with any layer of under 8.5 Å between them as it is. No layer has free carriers. The defect has the lowest form that a search found near its site, from starts that were built by rule or proposed by learned potentials. It's named as it was built, and its bonds show what it became. Only a few of the added and near atoms have a hole. Most near ones were picked for a bond to an added atom or for the largest change of their potential in our DFT code, so they aren't typical. Each charge has the spin that a search for lower electronic states found in our DFT code, and keeps it with the hole. Of the charges that stayed at the defect, those given are up to three that HSE06 has lowest as the Fermi level crosses the gap of amorphous HfO₂, with the one at its top, and the neutral one of a bare O vacancy. None under −4 was tried, and those over +4 only for some impurities and added protons. The defect's own images are removed by that model too, with static permittivities, and its cell is lined up with the clean stack at the far atoms. The PAW files are Al_GW, Hf_sv_GW and O. VASP's warning from BRMIX comes once, as a charged cell's run starts from neutral atoms' densities, and is harmless there. Where mixing didn't settle, a run went on by direct minimisation, and any error from FEXCP is that first try's.", "known_errors": "Against measurements, this study's HSE06 values (r²SCAN's at metals) were off on average by 0.32 eV (28.4%) in 55 shifts of atoms at interfaces or defects (with the right sign in 50 of the 51 of 0.3 eV or more), 0.33 eV (12.1%) in 16 shifts between layers (with the right sign in 16 of the 16 of 0.3 eV or more) and 0.42 eV (42% of a typical shift of 1 eV) in 38 lines counted from another element's or from a metal's Fermi level. Our marks are 25% with nine right signs in ten for each of the first two groups, and 0.5 eV for the third. By those, the first misses. Without GeO₂'s values, whose miss led us to change Ge's PAW file, the first group was 0.29 eV (26.6%) off, and the first misses. 49 more measured values have no calculated one. A measured peak's assignment to a bonding is itself often inferred, and some were measured on another shell, as Ga's and Ge's 3d. Of the shifts in the first two groups, O's 12 were 0.50 eV (32.1%) off. As a test of the frozen core, HSE06's shifts between gas molecules were set against all-electron ΔSCF in PySCF: Al 2p was, on average over 2 shifts, 0.15 eV (12%) off; Hf 4f was, on average over 3 shifts, 0.29 eV (21%) too large; O 1s was, on average over 15 shifts, 0.02 eV (1%) off. In r²SCAN, a cell of twice the area moved six shifts in three clean stacks by up to 0.04 eV (4% of a shift of 1 eV), and a 4 × 4 mesh of k-points by up to 0.01. A shift between two layers includes this model's interface dipole. Its error can only be judged from the band offsets, which have the functional's own error too. In our DFT code's HSE06 its barrier for electrons from amorphous HfO₂ into amorphous Al₂O₃, as a mean over its interfaces, is 0.35 eV (126%) under the difference of their measured barriers on Si, and has the opposite sign, so which side's band edge is the higher is probably wrong here. Over this study's defects the size checks average 0.02, 0.03 and 0.07 eV at charges 0, ±1 and ±2 (about 9, 3 and 6% of the initial-state changes), though far-reaching forms have none. At ±3 and ±4, where few have one, the correction for the defect's images averages 0.4 eV (25%). No higher charge has one, so those are the least sure. ", "notes": ["With the defect in charge +2, 15 bonds beyond the defect's own atoms have formed or broken, so the changes include a rearrangement of the stack.", "With the defect in charge +1, the carrier's largest share is on Hf25, to which the missing atom wasn't bonded; 14 bonds beyond the defect's own atoms have formed or broken, so the changes include a rearrangement of the stack.", "With the defect in charge −1, 6 bonds beyond the defect's own atoms have formed or broken, so the changes include a rearrangement of the stack.", "In r²SCAN and PBEsol the hole on Hf10 in charge +1 moves the unpaired electrons among the defect's atoms, which is counted in its screening, though sudden photoemission need not do that.", "An unpaired electron splits the lines of the atoms that it lies on, and the values are of the mean.", "No value is given where the hole moves an electron from one of the defect's orbitals to another, which sudden photoemission need not do. That is so in HSE06 for Hf10 in charge +1."], "conventions": "A shift is positive where the binding energy is higher, and counts from a layer's mean line in the clean stack: Al 2p and O 1s from that of the amorphous Al₂O₃ and Hf 4f and O 1s from that of the amorphous HfO₂. A mean line is that of the layer's regular inner atoms, with their mean initial state and the mean screening of up to three of them. A shift's initial-state part is that of the core's Kohn–Sham level in the ground state, and its final-state part is the rest, which comes from how the hole is screened. Where both layers have an element, each atom's shift counts from the layer in which it lies. No shift between the two layers is given, since this model's interface dipole is probably far from a real stack's. Each binding energy is calculated as a difference from the same line in a gas, and put on an absolute scale by the measured Al 2p at 79.33 eV in Al(C₅H₇O₂)₃ (as given in Schaaf, Lawrence Berkeley Laboratory preprint LBL-4176, 1975, on an old scale that is probably about 0.2 eV low) and O 1s at 539.9 eV in H₂O (as given in Huang, J. Chem. Theory Comput., 20, 7990, 2024). A shift uses no measured value. The valence edge of amorphous HfO₂ is its bulk's, at the layer's middle in the clean stack, in each functional's own bands, and a crystal's includes spin–orbit coupling. Its distance from this cell's last filled level is our DFT code's, with r²SCAN's for PBEsol. A measurement from the Fermi level is higher by that level's height over the edge. An IAO charge is an atom's charge in our DFT code's intrinsic atomic orbitals, in HSE06, without the hole. Atoms keep their numbers in the clean stack. A depth counts from the plane that divides two layers, which an interface's own atoms can lie on either side of. Interface 1 is amorphous HfO₂ under amorphous Al₂O₃. Interface 2 is amorphous HfO₂ over amorphous Al₂O₃. Added atoms follow the last. A change is an atom's binding energy with the defect, less its own in the clean stack. Places in Å count from the defect's centre, with z across the layers. A size check is what a cell of twice the area, relaxed again, would add to a line's initial-state part, going by the potential at that atom in our DFT code's HSE06. The values don't include it.", "mean_lines_of_the_clean_stack": [{"line": "Hf 4f", "layer": "amorphous HfO₂", "inner_atoms": 21, "of_which_a_hole_counts_in_the_mean": 3, "shift_eV": "the zero", "Hf 4f binding energy from the valence edge of amorphous HfO₂, less that of gaseous HfF₄ from the vacuum, eV": {"HSE06": -11.55, "r²SCAN": -10.76, "PBEsol": -10.48}, "standard_deviation_of_their_initial_state_shifts_in_PBEsol_eV": 0.24, "slope_of_the_layer's_initial_state_shifts_along_z_in_PBEsol_eV_per_nm": 0.04, "part of the line that is screening by the other layers, in the continuum model, eV": 0.04}, {"line": "O 1s", "layer": "amorphous HfO₂", "inner_atoms": 39, "of_which_a_hole_counts_in_the_mean": 3, "shift_eV": "the zero", "O 1s binding energy from the valence edge of amorphous HfO₂, eV": {"HSE06": 527.45, "r²SCAN": 528.19, "PBEsol": 528.61}, "standard_deviation_of_their_initial_state_shifts_in_PBEsol_eV": 0.29, "slope_of_the_layer's_initial_state_shifts_along_z_in_PBEsol_eV_per_nm": 0.04, "part of the line that is screening by the other layers, in the continuum model, eV": 0.04}, {"line": "Al 2p", "layer": "amorphous Al₂O₃", "inner_atoms": 23, "of_which_a_hole_counts_in_the_mean": 3, "shift_eV": "the zero", "Al 2p binding energy on a scale that puts the mean O 1s line of the amorphous Al₂O₃ at 531 eV, eV": {"HSE06": 74.7, "r²SCAN": 74.63, "PBEsol": 74.56}, "standard_deviation_of_their_initial_state_shifts_in_PBEsol_eV": 0.25, "slope_of_the_layer's_initial_state_shifts_along_z_in_PBEsol_eV_per_nm": -0.36, "part of the line that is screening by the other layers, in the continuum model, eV": -0.05}, {"line": "O 1s", "layer": "amorphous Al₂O₃", "inner_atoms": 39, "of_which_a_hole_counts_in_the_mean": 3, "shift_eV": "the zero", "standard_deviation_of_their_initial_state_shifts_in_PBEsol_eV": 0.45, "slope_of_the_layer's_initial_state_shifts_along_z_in_PBEsol_eV_per_nm": -0.36, "part of the line that is screening by the other layers, in the continuum model, eV": -0.07}], "the_same_atoms_in_the_clean_stack": [{"atom": "Al144", "place": "0.1 Å into the amorphous Al₂O₃ from interface 2", "bonds_angstrom": {"O198": 1.815, "O225": 1.832, "O214": 1.842, "O108": 1.929, "O202": 2.115}, "iao_charge": 1.28, "Al 2p shift, eV": {"HSE06": 0.58, "r²SCAN": 0.54, "PBEsol": 0.5}, "parts_of_PBEsol's_shift_eV": {"initial_state": 0.76, "final_state": -0.26}}, {"atom": "Hf10", "place": "2.8 Å into the amorphous HfO₂ from interface 2", "bonds_angstrom": {"O70": 2.015, "O87": 2.092, "O97": 2.1, "O198": 2.113, "O42": 2.222, "O214": 2.295, "O219": 2.406}, "iao_charge": 1.63, "Hf 4f shift, eV": {"HSE06": 0.39, "r²SCAN": 0.38, "PBEsol": 0.37}, "parts_of_PBEsol's_shift_eV": {"initial_state": 0.35, "final_state": 0.02}}, {"atom": "O111", "place": "4.9 Å into the amorphous HfO₂ from interface 2", "bonds_angstrom": {"Hf26": 1.928, "Hf37": 1.98}, "bond_angles_degrees": [140], "iao_charge": -0.73, "O 1s shift, eV": {"HSE06": -0.56, "r²SCAN": -0.51, "PBEsol": -0.51}, "parts_of_PBEsol's_shift_eV": {"initial_state": -0.48, "final_state": -0.03}}, {"atom": "O214", "place": "0.5 Å into the amorphous HfO₂ from interface 2", "bonds_angstrom": {"Al144": 1.842, "Hf38": 2.072, "Hf10": 2.295, "Hf34": 2.463}, "iao_charge": -0.82, "O 1s shift, eV": {"HSE06": 0.61, "r²SCAN": 0.58, "PBEsol": 0.56}, "parts_of_PBEsol's_shift_eV": {"initial_state": 0.23, "final_state": 0.33}}], "with_the_defect": [{"charge": "+2", "net_spin_moment_mu_B": 0, "Fermi levels at which our DFT code's HSE06 has it lowest of the charges that stayed at the defect, in eV over the valence edge of amorphous HfO₂ where that layer comes nearest, in a gap of 5.55 eV": [0.0, 4.18], "place": "1.7 Å into the amorphous HfO₂ from interface 2", "new_bonds_angstrom": {"Hf3–O199": 2.46, "Hf10–O111": 2.19, "Hf21–O102": 2.59, "Hf30–O227": 2.34, "Hf34–O68": 2.15, "Hf37–O219": 2.24, "Hf38–O87": 2.2, "O62–Al144": 1.83}, "broken_bonds_angstrom": {"Hf7–O114": 2.93, "Hf11–O113": 3.65, "Hf20–O199": 2.88, "Hf25–O227": 3.51, "Hf34–O42": 3.2, "Hf34–O214": 3.9, "Hf38–O120": 3.9, "O62–Al167": 2.7, "O68–Al143": 2.48}, "atoms_with_a_hole": [{"atom": "Al144", "which": "1.6 Å from the defect's centre", "place": "0.1 Å into the amorphous HfO₂ from interface 2", "bonds_angstrom": {"O214": 1.832, "O62": 1.833, "O225": 1.884, "O108": 1.941, "O202": 1.96}, "iao_charge": 1.27, "Al 2p shift, eV": {"HSE06": 0.9, "r²SCAN": 0.85, "PBEsol": 0.78}, "parts_of_PBEsol's_shift_eV": {"initial_state": 1.03, "final_state": -0.25}, "change_eV": {"HSE06": 0.32, "r²SCAN": 0.31, "PBEsol": 0.28}, "parts_of_PBEsol's_change_eV": {"initial_state": 0.27, "final_state": 0.01}}, {"atom": "Hf10", "which": "2.9 Å from the defect's centre", "place": "3.2 Å into the amorphous HfO₂ from interface 2", "bonds_angstrom": {"O70": 2.035, "O97": 2.053, "O214": 2.121, "O42": 2.181, "O111": 2.195, "O87": 2.209, "O219": 2.38}, "iao_charge": 1.61, "Hf 4f shift, eV": {"HSE06": 0.67, "r²SCAN": 0.66, "PBEsol": 0.63}, "parts_of_PBEsol's_shift_eV": {"initial_state": 0.63, "final_state": 0.0}, "change_eV": {"HSE06": 0.28, "r²SCAN": 0.28, "PBEsol": 0.26}, "parts_of_PBEsol's_change_eV": {"initial_state": 0.27, "final_state": -0.01}}, {"atom": "O111", "which": "5.0 Å from the defect's centre", "place": "4.3 Å into the amorphous HfO₂ from interface 2", "bonds_angstrom": {"Hf37": 2.047, "Hf26": 2.061, "Hf10": 2.195}, "bond_angles_degrees": [98, 128, 133], "iao_charge": -0.78, "O 1s shift, eV": {"HSE06": 0.79, "r²SCAN": 0.78, "PBEsol": 0.71}, "parts_of_PBEsol's_shift_eV": {"initial_state": 0.68, "final_state": 0.03}, "change_eV": {"HSE06": 1.35, "r²SCAN": 1.29, "PBEsol": 1.22}, "parts_of_PBEsol's_change_eV": {"initial_state": 1.16, "final_state": 0.06}}, {"atom": "O214", "which": "1.6 Å from the defect's centre", "place": "1.3 Å into the amorphous HfO₂ from interface 2", "bonds_angstrom": {"Al144": 1.832, "Hf38": 2.058, "Hf10": 2.121}, "bond_angles_degrees": [100, 102, 156], "iao_charge": -0.79, "O 1s shift, eV": {"HSE06": 0.94, "r²SCAN": 0.92, "PBEsol": 0.87}, "parts_of_PBEsol's_shift_eV": {"initial_state": 0.58, "final_state": 0.29}, "change_eV": {"HSE06": 0.34, "r²SCAN": 0.34, "PBEsol": 0.31}, "parts_of_PBEsol's_change_eV": {"initial_state": 0.34, "final_state": -0.03}}], "near_atoms_angstrom": {"O62": [-1.33, 0.43, -0.62], "Al144": [0.07, -0.26, -1.6], "O214": [0.99, -1.25, -0.36], "Hf35": [-0.99, 2.19, 0.42], "O108": [1.68, 0.82, -1.65], "O222": [0.64, 2.41, 1.32], "Hf10": [1.91, -1.64, 1.51], "O70": [0.41, -1.11, 2.78], "O202": [-0.61, -2.01, -2.18], "O91": [-0.35, 2.71, -1.72], "O225": [-0.54, 0.49, -3.22], "Hf38": [0.62, -3.17, -0.99], "O229": [-2.47, 1.77, 1.78], "O219": [0.33, -3.36, 1.05], "Hf30": [-3.53, 0.11, -0.84], "Al145": [1.47, 2.54, -2.17], "O109": [-3.23, -1.82, -0.32], "O111": [2.52, -3.42, 2.63]}, "PBEsol's initial-state changes of the near atoms' lines, with no hole, eV": {"O62 1s": 0.43, "Al144 2p": 0.27, "O214 1s": 0.34, "Hf35 4f": 0.41, "O108 1s": 0.34, "O222 1s": 0.63, "Hf10 4f": 0.27, "O70 1s": 0.1, "O202 1s": 0.63, "O91 1s": 0.68, "O225 1s": 0.57, "Hf38 4f": 0.49, "O229 1s": 0.46, "O219 1s": 0.36, "Hf30 4f": 1.07, "Al145 2p": 0.41, "O109 1s": 0.42}}, {"charge": "+1", "net_spin_moment_mu_B": 1, "hirshfeld_spins_in_dft's_HSE06": {"Hf25": 0.35, "Hf38": 0.35}, "Fermi levels at which our DFT code's HSE06 has it lowest of the charges that stayed at the defect, in eV over the valence edge of amorphous HfO₂ where that layer comes nearest, in a gap of 5.55 eV": [4.19, 4.83], "place": "1.7 Å into the amorphous HfO₂ from interface 2", "new_bonds_angstrom": {"Hf3–O199": 2.34, "Hf10–O111": 2.21, "Hf21–O102": 2.53, "Hf30–O227": 2.37, "Hf34–O68": 2.19, "Hf37–O219": 2.21, "Hf38–O87": 2.25, "O62–Al144": 1.84}, "broken_bonds_angstrom": {"Hf11–O113": 3.6, "Hf20–O199": 2.91, "Hf25–O227": 3.58, "Hf34–O42": 3.19, "Hf34–O214": 3.89, "Hf38–O120": 4.03, "O62–Al167": 2.72, "O68–Al143": 2.48}, "atoms_with_a_hole": [{"atom": "Al144", "which": "1.6 Å from the defect's centre", "place": "0.1 Å into the amorphous HfO₂ from interface 2", "bonds_angstrom": {"O214": 1.821, "O62": 1.844, "O225": 1.904, "O202": 1.917, "O108": 1.966}, "iao_charge": 1.27, "Al 2p shift, eV": {"HSE06": 0.49, "r²SCAN": 0.45, "PBEsol": 0.4}, "parts_of_PBEsol's_shift_eV": {"initial_state": 0.69, "final_state": -0.29}, "change_eV": {"HSE06": -0.09, "r²SCAN": -0.09, "PBEsol": -0.1}, "parts_of_PBEsol's_change_eV": {"initial_state": -0.07, "final_state": -0.03}}, {"atom": "Hf10", "which": "2.9 Å from the defect's centre", "place": "3.1 Å into the amorphous HfO₂ from interface 2", "bonds_angstrom": {"O70": 2.05, "O97": 2.07, "O214": 2.072, "O87": 2.196, "O42": 2.198, "O111": 2.213, "O219": 2.373}, "iao_charge": 1.6, "Hf 4f shift, eV": {"r²SCAN": 0.22, "PBEsol": 0.19}, "parts_of_PBEsol's_shift_eV": {"initial_state": 0.42, "final_state": -0.23}, "change_eV": {"r²SCAN": -0.17, "PBEsol": -0.18}, "parts_of_PBEsol's_change_eV": {"initial_state": 0.06, "final_state": -0.24}}, {"atom": "O111", "which": "5.0 Å from the defect's centre", "place": "4.3 Å into the amorphous HfO₂ from interface 2", "bonds_angstrom": {"Hf26": 2.039, "Hf37": 2.056, "Hf10": 2.213}, "bond_angles_degrees": [97, 130, 132], "iao_charge": -0.78, "O 1s shift, eV": {"HSE06": 0.56, "r²SCAN": 0.55, "PBEsol": 0.49}, "parts_of_PBEsol's_shift_eV": {"initial_state": 0.47, "final_state": 0.02}, "change_eV": {"HSE06": 1.11, "r²SCAN": 1.06, "PBEsol": 1.0}, "parts_of_PBEsol's_change_eV": {"initial_state": 0.95, "final_state": 0.05}}, {"atom": "O214", "which": "1.6 Å from the defect's centre", "place": "1.3 Å into the amorphous HfO₂ from interface 2", "bonds_angstrom": {"Al144": 1.821, "Hf10": 2.072, "Hf38": 2.168}, "bond_angles_degrees": [100, 102, 156], "iao_charge": -0.82, "O 1s shift, eV": {"HSE06": 0.35, "r²SCAN": 0.35, "PBEsol": 0.36}, "parts_of_PBEsol's_shift_eV": {"initial_state": 0.15, "final_state": 0.21}, "change_eV": {"HSE06": -0.26, "r²SCAN": -0.23, "PBEsol": -0.2}, "parts_of_PBEsol's_change_eV": {"initial_state": -0.08, "final_state": -0.12}}], "near_atoms_angstrom": {"O62": [-1.33, 0.46, -0.62], "Al144": [0.06, -0.27, -1.58], "O214": [1.01, -1.24, -0.37], "Hf35": [-0.99, 2.27, 0.37], "O108": [1.69, 0.83, -1.66], "O222": [0.62, 2.44, 1.31], "Hf10": [1.88, -1.64, 1.47], "O202": [-0.61, -1.97, -2.16], "O70": [0.39, -1.11, 2.78], "O91": [-0.34, 2.75, -1.71], "O225": [-0.53, 0.52, -3.21], "Hf38": [0.6, -3.27, -1.03], "O229": [-2.48, 1.8, 1.75], "O219": [0.32, -3.38, 1.06], "Hf30": [-3.51, 0.12, -0.82], "Al145": [1.46, 2.56, -2.16], "O97": [2.61, -0.09, 2.62], "O111": [2.51, -3.39, 2.66]}, "PBEsol's initial-state changes of the near atoms' lines, with no hole, eV": {"O62 1s": 0.2, "Al144 2p": -0.07, "O214 1s": -0.08, "Hf35 4f": 0.26, "O108 1s": 0.08, "O222 1s": 0.48, "Hf10 4f": 0.06, "O202 1s": 0.19, "O70 1s": -0.03, "O91 1s": 0.3, "O225 1s": 0.3, "Hf38 4f": -0.11, "O229 1s": 0.29, "O219 1s": 0.1, "Hf30 4f": 0.94, "Al145 2p": 0.14, "O97 1s": 0.13}}, {"charge": "0", "net_spin_moment_mu_B": 0, "Fermi levels at which our DFT code's HSE06 has it lowest of the charges that stayed at the defect, in eV over the valence edge of amorphous HfO₂ where that layer comes nearest, in a gap of 5.55 eV": [4.84, 4.84], "place": "1.7 Å into the amorphous HfO₂ from interface 2", "new_bonds_angstrom": {"Hf38–O87": 2.51}, "broken_bonds_angstrom": {"Hf38–O46": 3.04, "Hf38–O120": 3.32, "Al144–O202": 3.04}, "atoms_with_a_hole": [{"atom": "Al144", "which": "1.6 Å from the defect's centre", "place": "0.2 Å into the amorphous HfO₂ from interface 2", "bonds_angstrom": {"O214": 1.785, "O108": 1.818, "O225": 1.829, "Hf35": 3.035}, "iao_charge": 0.77, "Al 2p shift, eV": {"HSE06": -0.74, "r²SCAN": -0.82, "PBEsol": -0.69}, "parts_of_PBEsol's_shift_eV": {"initial_state": 0.18, "final_state": -0.87}, "change_eV": {"HSE06": -1.32, "r²SCAN": -1.36, "PBEsol": -1.19}, "parts_of_PBEsol's_change_eV": {"initial_state": -0.57, "final_state": -0.62}, "size_check_eV": 0.02}, {"atom": "Hf10", "which": "2.1 Å from the defect's centre", "place": "2.8 Å into the amorphous HfO₂ from interface 2", "bonds_angstrom": {"O70": 1.993, "O97": 2.033, "O87": 2.097, "O42": 2.21, "O214": 2.284, "O219": 2.63}, "iao_charge": 1.43, "Hf 4f shift, eV": {"HSE06": 0.02, "r²SCAN": 0.0, "PBEsol": 0.07}, "parts_of_PBEsol's_shift_eV": {"initial_state": 0.43, "final_state": -0.36}, "change_eV": {"HSE06": -0.37, "r²SCAN": -0.38, "PBEsol": -0.31}, "parts_of_PBEsol's_change_eV": {"initial_state": 0.08, "final_state": -0.39}, "size_check_eV": 0.02}, {"atom": "O111", "which": "5.7 Å from the defect's centre", "place": "4.8 Å into the amorphous HfO₂ from interface 2", "bonds_angstrom": {"Hf26": 1.928, "Hf37": 1.954}, "bond_angles_degrees": [149], "iao_charge": -0.72, "O 1s shift, eV": {"HSE06": -0.4, "r²SCAN": -0.36, "PBEsol": -0.38}, "parts_of_PBEsol's_shift_eV": {"initial_state": -0.39, "final_state": 0.01}, "change_eV": {"HSE06": 0.16, "r²SCAN": 0.15, "PBEsol": 0.13}, "parts_of_PBEsol's_change_eV": {"initial_state": 0.09, "final_state": 0.04}, "size_check_eV": -0.02}, {"atom": "O214", "which": "2.2 Å from the defect's centre", "place": "0.5 Å into the amorphous HfO₂ from interface 2", "bonds_angstrom": {"Al144": 1.785, "Hf38": 2.019, "Hf10": 2.284, "Hf34": 2.756}, "iao_charge": -0.82, "O 1s shift, eV": {"HSE06": 0.61, "r²SCAN": 0.6, "PBEsol": 0.57}, "parts_of_PBEsol's_shift_eV": {"initial_state": 0.38, "final_state": 0.19}, "change_eV": {"HSE06": 0.0, "r²SCAN": 0.02, "PBEsol": 0.01}, "parts_of_PBEsol's_change_eV": {"initial_state": 0.14, "final_state": -0.13}, "size_check_eV": -0.02}], "near_atoms_angstrom": {"Al144": [0.47, 0.11, -1.53], "Hf10": [1.43, -1.05, 1.12], "Hf35": [-0.92, 1.88, 0.5], "O214": [1.34, -1.4, -1.14], "O62": [-2.25, 1.05, -1.11], "O108": [1.98, 1.09, -1.76], "O222": [0.66, 2.45, 1.41], "O70": [0.33, -1.0, 2.78], "O219": [-0.41, -2.88, 0.71], "O91": [-0.22, 2.64, -1.57], "O225": [-0.47, 0.5, -3.05], "Hf38": [0.35, -3.16, -1.12], "O229": [-2.42, 1.54, 1.88], "O202": [-0.99, -2.45, -2.25], "O97": [2.59, -0.07, 2.47], "O42": [3.49, -0.85, 0.33], "Al167": [-1.63, 1.92, -2.66], "O111": [2.35, -4.19, 3.1]}, "PBEsol's initial-state changes of the near atoms' lines, with no hole, eV": {"Al144 2p": -0.57, "Hf10 4f": 0.08, "Hf35 4f": -0.03, "O214 1s": 0.14, "O62 1s": 0.09, "O108 1s": 0.15, "O222 1s": 0.12, "O70 1s": 0.16, "O219 1s": -0.15, "O91 1s": 0.06, "O225 1s": -0.01, "Hf38 4f": -0.65, "O229 1s": 0.01, "O202 1s": -0.7, "O97 1s": 0.17, "O42 1s": 0.21, "Al167 2p": -0.05}}, {"charge": "−1", "net_spin_moment_mu_B": 1, "hirshfeld_spins_in_dft's_HSE06": {"Hf10": 0.48, "Hf32": 0.19}, "Fermi levels at which our DFT code's HSE06 has it lowest of the charges that stayed at the defect, in eV over the valence edge of amorphous HfO₂ where that layer comes nearest, in a gap of 5.55 eV": [4.86, 5.55], "place": "1.7 Å into the amorphous HfO₂ from interface 2", "new_bonds_angstrom": {"Hf3–O86": 2.4, "Hf32–O214": 2.71, "Hf38–O87": 2.34}, "broken_bonds_angstrom": {"Hf10–O219": 2.9, "Hf38–O46": 3.27, "Hf38–O120": 3.42, "O86–Al161": 2.61, "Al144–O202": 3.05}, "atoms_with_a_hole": [{"atom": "Al144", "which": "1.6 Å from the defect's centre", "place": "0.2 Å into the amorphous HfO₂ from interface 2", "bonds_angstrom": {"O214": 1.813, "O108": 1.818, "O225": 1.857, "Hf35": 2.991}, "iao_charge": 0.69, "Al 2p shift, eV": {"HSE06": -1.26, "r²SCAN": -1.33, "PBEsol": -1.16}, "parts_of_PBEsol's_shift_eV": {"initial_state": -0.19, "final_state": -0.97}, "change_eV": {"HSE06": -1.84, "r²SCAN": -1.87, "PBEsol": -1.66}, "parts_of_PBEsol's_change_eV": {"initial_state": -0.94, "final_state": -0.72}}, {"atom": "Hf10", "which": "2.1 Å from the defect's centre", "place": "2.8 Å into the amorphous HfO₂ from interface 2", "bonds_angstrom": {"O97": 2.033, "O70": 2.061, "O87": 2.166, "O42": 2.202, "O214": 2.314}, "iao_charge": 1.21, "Hf 4f shift, eV": {"HSE06": -1.25, "r²SCAN": -1.18, "PBEsol": -0.93}, "parts_of_PBEsol's_shift_eV": {"initial_state": -0.3, "final_state": -0.63}, "change_eV": {"HSE06": -1.64, "r²SCAN": -1.56, "PBEsol": -1.3}, "parts_of_PBEsol's_change_eV": {"initial_state": -0.65, "final_state": -0.65}}, {"atom": "O111", "which": "5.7 Å from the defect's centre", "place": "4.7 Å into the amorphous HfO₂ from interface 2", "bonds_angstrom": {"Hf26": 1.929, "Hf37": 1.941}, "bond_angles_degrees": [154], "iao_charge": -0.72, "O 1s shift, eV": {"HSE06": -0.42, "r²SCAN": -0.37, "PBEsol": -0.4}, "parts_of_PBEsol's_shift_eV": {"initial_state": -0.43, "final_state": 0.03}, "change_eV": {"HSE06": 0.14, "r²SCAN": 0.14, "PBEsol": 0.11}, "parts_of_PBEsol's_change_eV": {"initial_state": 0.05, "final_state": 0.06}}, {"atom": "O214", "which": "2.3 Å from the defect's centre", "place": "0.5 Å into the amorphous HfO₂ from interface 2", "bonds_angstrom": {"Al144": 1.813, "Hf38": 2.063, "Hf10": 2.314, "Hf34": 2.697, "Hf32": 2.711}, "iao_charge": -0.82, "O 1s shift, eV": {"HSE06": 0.36, "r²SCAN": 0.36, "PBEsol": 0.36}, "parts_of_PBEsol's_shift_eV": {"initial_state": 0.3, "final_state": 0.06}, "change_eV": {"HSE06": -0.25, "r²SCAN": -0.22, "PBEsol": -0.2}, "parts_of_PBEsol's_change_eV": {"initial_state": 0.07, "final_state": -0.27}}], "near_atoms_angstrom": {"Al144": [0.48, 0.13, -1.52], "Hf10": [1.56, -0.92, 1.09], "Hf35": [-0.9, 1.86, 0.49], "O214": [1.46, -1.36, -1.18], "O62": [-2.31, 1.08, -1.12], "O222": [0.66, 2.43, 1.43], "O70": [0.36, -0.91, 2.77], "O108": [1.96, 1.12, -1.88], "O219": [-0.59, -2.84, 0.69], "O91": [-0.24, 2.68, -1.6], "O225": [-0.5, 0.5, -3.05], "Hf38": [0.35, -3.1, -1.05], "O229": [-2.4, 1.54, 1.87], "O202": [-1.0, -2.46, -2.23], "O87": [1.99, -2.99, 0.61], "Al167": [-1.66, 1.93, -2.65], "O97": [2.69, -0.06, 2.54], "O111": [2.46, -4.14, 3.05]}, "PBEsol's initial-state changes of the near atoms' lines, with no hole, eV": {"Al144 2p": -0.94, "Hf10 4f": -0.65, "Hf35 4f": -0.16, "O214 1s": 0.07, "O62 1s": -0.16, "O222 1s": 0.02, "O70 1s": -0.14, "O108 1s": -0.2, "O219 1s": -0.51, "O91 1s": -0.07, "O225 1s": -0.26, "Hf38 4f": -0.83, "O229 1s": -0.11, "O202 1s": -0.85, "O87 1s": 0.18, "Al167 2p": -0.24, "O97 1s": 0.01}}], "agreement_of_the_functionals_on_the_changes": {"margin": 0.1, "all methods": {"on_each_atom's_sign": {"agree": 14, "disagree": 0, "too_close_to_tell": 2}, "on_each_pair's_order": {"agree": 108, "disagree": 0, "too_close_to_tell": 12}}, "PBEsol against r²SCAN": {"on_each_atom's_sign": {"agree": 14, "disagree": 0, "too_close_to_tell": 2}, "on_each_pair's_order": {"agree": 109, "disagree": 0, "too_close_to_tell": 11}, "mean_difference": 0.0294, "mean_absolute_difference_as_percent_of_the_mean_size": 11.1, "mean_absolute_difference_in_changes_between_atoms_as_percent_of_their_mean_size": 10.8}, "HSE06 against r²SCAN": {"on_each_atom's_sign": {"agree": 13, "disagree": 0, "too_close_to_tell": 2}, "on_each_pair's_order": {"agree": 99, "disagree": 0, "too_close_to_tell": 6}, "mean_difference": 0.00333, "mean_absolute_difference_as_percent_of_the_mean_size": 4.0, "mean_absolute_difference_in_changes_between_atoms_as_percent_of_their_mean_size": 4.0}}, "median minutes for one hole on 32 CPUs, with each functional starting from the last one's orbitals": {"PBEsol": 4.9, "r²SCAN": 4.9, "HSE06": 31.8}, "run_times": ["single points of the ground state in VASP, in PBEsol, then r²SCAN, then HSE06, 5 runs (249 to 250 atoms): 2,597 to 6,123 s each on 32 vCPUs (AMD EPYC, Intel Xeon).", "single points with a core hole in VASP, in PBEsol, then r²SCAN, then HSE06, 32 runs (249 to 250 atoms): 1,485 to 6,736 s each on 32 vCPUs (AMD EPYC, Intel Xeon).", "single points with a core hole in VASP, in PBEsol, then r²SCAN, 2 runs (249 atoms): 768 to 1,285 s each on 32 vCPUs (AMD EPYC)."]}